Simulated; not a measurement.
{"formula": "Li(NH3)I", "space_group": "Cmc2_1", "property": "band gap", "method": {"name": "HSE06, without phonons or spin–orbit coupling, but for the values that name the coupling", "program": "dft", "known_error": "In our tests on ten ionic halides to which it gave 4 to 6 eV, HSE06 was 1.1 to 2.6 eV narrower than the measured band gap."}, "notes": ["The change that spin–orbit coupling makes to the gap is from HSE06 made self-consistent with it."], "structure": {"cell": {"a": 4.523, "b": 14.207, "c": 5.894}, "sites": [["Li", "4a", 0, 0.1739, 0], ["N", "4a", 0, 0.0726, 0.235], ["H", "4a", 0, 0.1023, 0.3921], ["H", "8b", 0.179, 0.0292, 0.2305], ["I", "4a", 0, 0.3468, 0.2243]], "relaxed_in": "r²SCAN+rVV10", "starting_structure": "a calculated one from the Materials Project"}, "values": {"band_gap_eV": 5.25, "gap_type": "direct", "valence_top_at": "Γ", "conduction_bottom_at": "Γ", "least_direct_gap_eV": 5.25, "band_gap_with_spin_orbit_eV": 4.95, "least_direct_gap_with_spin_orbit_eV": 4.95}, "ground_state": {"method": "r²SCAN+rVV10", "program": "dft", "energy_above_hull_meV_per_atom": 0, "band_gap_eV": 4.69, "band_gap_with_spin_orbit_eV": 4.4, "magnetic_order": "none"}, "notes_on_the_results": {"notes": ["The remaining notes are on the crystal's structure and ground state.", "The crystal's relaxation began in space group P2_1 with 12 atoms in the primitive cell, and ended within 0.03 Å of the higher symmetry of space group Cmc2_1."]}, "run_times": {"this_property": ["HSE06 single point with band energies (12 atoms, 36 k-points, bands at 6 k-points): 13 s on 16 vCPUs (AMD EPYC).", "HSE06 single point (12 atoms, 24 k-points): 9 s on 16 vCPUs (AMD EPYC).", "HSE06+SOC single point (12 atoms, 24 k-points): 29 s on 16 vCPUs (AMD EPYC).", "Together these used 14 vCPU-minutes."]}}